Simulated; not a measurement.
{"formula": "FePtSbO6", "space_group": "P-31c", "property": "electronic permittivity and Born charges", "method": {"name": "HSE06 perturbation theory, with the ions held, on the structure from r²SCAN+U (U = 2.5 eV on Fe), in its magnetic order", "program": "dft", "known_error": "In our tests of HSE06 on 15 magnetic insulators, beside four in which it gave no value or didn't finish, the electronic permittivity was typically 6% from the measured one, and no crystal's mean error was much over 10%, except in two compounds of Eu, whose values were 20 and 51% too high."}, "notes": ["The indices and the reflectance, at normal incidence, hold well below the gap and above the vibrations, and the polarisability is by Clausius and Mossotti's relation. A single permittivity is a mean over directions, and the single index and the reflectance follow from the mean electronic permittivity. The principal indices are listed lowest first, and the birefringence is their spread.", "Tensors have x along a and y in the plane of a and b, and a Born tensor is that of the atom at its site's listed position, with a row for each direction of the field.", "The structure's stability wasn't tested in HSE06.", "The values leave out spin–orbit coupling.", "The remaining notes are on the crystal's structure and ground state.", "In our tests on oxides, the gap in r²SCAN with a U missed measured ones by 0.5 eV on average, and was about as often too wide as too narrow.", "r²SCAN+U can choose the wrong magnetic order, or give one to a crystal that really has none."], "structure": {"cell": {"a": 5.134, "c": 8.672}, "sites": [["Fe", "2b", 0, 0, 0], ["Pt", "2c", "1/3", "2/3", 0.25], ["Sb", "2d", "2/3", "1/3", 0.25], ["O", "12i", 0.0025, 0.3404, 0.6277]], "relaxed_in": "r²SCAN+U (U = 2.5 eV on Fe)", "starting_structure": "a calculated one from the Alexandria database"}, "values": {"electronic_permittivity": 5.74, "refractive_index": 2.4, "principal_refractive_indices": [2.25, 2.465, 2.465], "birefringence": 0.215, "reflectance_below_the_gap": 0.169, "electronic_polarisability_Å3_per_formula_unit": 14.5, "electronic_permittivity_tensor": [[6.07, 0, 0], [0, 6.07, 0], [0, 0, 5.06]], "born_charges_e": [{"site": "Fe", "mean": 4.67, "tensor": [[4.48, 0.55, 0], [-0.55, 4.48, 0], [0, 0, 5.03]]}, {"site": "Pt", "mean": 2.88, "tensor": [[3.31, 0, 0], [0, 3.31, 0], [0, 0, 2.02]]}, {"site": "Sb", "mean": 5.1, "tensor": [[5.79, 0, 0], [0, 5.79, 0], [0, 0, 3.7]]}, {"site": "O", "mean": -2.11, "tensor": [[-2.54, 0.06, 0.69], [0, -1.99, -0.67], [0.7, -0.88, -1.79]]}]}, "ground_state": {"method": "r²SCAN+U", "program": "dft", "energy_above_hull_meV_per_atom": 64, "magnetic_order": "antiferromagnetic"}, "run_times": {"this_property": ["HSE06 single point (18 atoms, 32 k-points, spin-polarised): 27 s on 16 vCPUs (AMD EPYC).", "HSE06 DFPT permittivity and Born charges with their ground state (18 atoms, 32 k-points, further k-points of its own for the field's response, spin-polarised): 2.8 min on 32 vCPUs (AMD EPYC).", "Together these used 96 vCPU-minutes."]}}